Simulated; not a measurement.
{"formula": "Tm6UO12", "space_group": "R-3", "property": "point defect", "of": {"defect": "U vacancy"}, "method": {"name": "r²SCAN supercell at one k-point, searched from several starting structures in PBEsol, corrected for its size, and set against HSE06's band edges", "program": "VASP 6.6.1, with our DFT code for the band edges and the permittivity, and pydefect 0.10.1 for the correction"}, "notes": ["Charges from +4 to −6 were calculated, in a supercell of 76 atoms whose images lie 9.8 Å apart. There, at one mean-value k-point, away from Γ, VASP relaxed 80 defect structures with PBEsol, and then, with r²SCAN, the best at each charge that the defect held. A relaxation stops, often at its first step in the second functional, once it is predicted to gain under 4 meV more in the first or 8 meV in the second, and that gain is counted. One that runs out of steps may have up to 50 meV left. The size correction (after Kumagai and Oba) uses a static permittivity of 13.9 to 15.1 by axis.", "Only the nearest neighbours are listed, so longer bonds may be left out.", "The remaining notes are on the crystal's structure and ground state.", "Tm is calculated as trivalent, with its 4f electrons held in the core, so their moment and levels are left out. Its PAW file is pslibrary's, regenerated with an added f projector that was set by agreement with VASP.", "Tm's empty 4f level may really lie below the conduction band, and narrow the gap.", "Where empty 5f levels set the gap, that in r²SCAN can be far narrower than a hybrid functional's, and we haven't tested it against measurement.", "With spin–orbit coupling a gap in r²SCAN is usually too narrow, so it needn't be nearer the real one than the gap without.", "The ground state's values with spin–orbit coupling are our DFT code's without it, plus the changes that VASP finds in r²SCAN, since our DFT code can't add it with our PAW files that hold 4f electrons in the core."], "caution": "Some of these results are doubtful; see the notes after them.", "structure": {"cell": {"a": 9.787, "c": 9.18}, "sites": [["Tm", "18f", 0.0356, 0.2499, 0.6403], ["U", "3a", 0, 0, 0], ["O", "18f", 0.029, 0.2187, 0.3964], ["O", "18f", 0.0331, 0.1976, 0.8851]], "relaxed_in": "r²SCAN", "starting_structure": "a calculated one from the Open Quantum Materials Database"}, "values": {"stable_charges": null, "transition_levels": null, "formation_energy_with_fermi_level_at_valence_band_top_eV": null, "formation_energy_with_fermi_level_in_mid_gap_eV": null}, "ground_state": {"method": "r²SCAN", "program": "our DFT code", "energy_above_hull_meV_per_atom": 0, "magnetic_order_without_4f_moments": "none"}, "notes_on_the_results": {"notes": ["The band edges are HSE06's, by our DFT code, 3.7 eV apart. Aligned by the mean electrostatic potential, HSE06's valence-band top lies 0.73 eV below r²SCAN's, and its conduction-band bottom 0.88 eV above r²SCAN's, whose gap is 2.11 eV with the supercell's settings. These values leave out spin–orbit coupling, which narrows the ground state's gap by 0.18 eV. The 4f electrons of Tm are held in the core, so any band edge, level or trapping that they would bring is left out. Unless it is said below, a deep level stays put while those edges move, so its depth changes by that edge's shift.", "The defect's levels aren't settled, since at a charge of 0 a run didn't finish or didn't settle.", "The study goes on without counting those runs of the defect, so none of the numbers below is settled. As the Fermi level rises through the gap, the defect's charge goes from +4 to +3, then +2, then +1, then −1, then −2, then −3, then −6. (+4/+3) lies 0.28 eV above the valence-band top and 3.43 eV below the conduction-band bottom. (+3/+2) lies 1.09 eV above the valence-band top and 2.63 eV below the conduction-band bottom. (+2/+1) lies 1.55 eV above the valence-band top and 2.17 eV below the conduction-band bottom. (+1/−1) lies 1.76 eV above the valence-band top and 1.96 eV below the conduction-band bottom. It takes more than one electron at once (negative U), and there the charge 0 lies 0.26 eV higher. (−1/−2) lies 2.07 eV above the valence-band top and 1.65 eV below the conduction-band bottom. (−2/−3) lies 2.59 eV above the valence-band top and 1.13 eV below the conduction-band bottom. (−3/−6) lies 2.76 eV above the valence-band top and 0.96 eV below the conduction-band bottom. It takes more than one electron at once (negative U), and there the charge −4 lies 0.20 eV higher and −5 lies 0.21 eV higher.", "At a charge of −6, its 6 nearest O (at first 2.08 Å away) move about 0.35 Å outwards. At a charge of −3, with one unpaired electron and 90% of the atoms' spin on two O, one O atom nearby moves 1.0 Å, and then has 1 O at 1.36 Å, while 2 other O atoms move 0.5 to 0.9 Å. At a charge of −2, one O atom nearby moves 2.0 Å, into the empty site, and then has 2 O at 1.45 to 1.49 Å. At a charge of −1, with one unpaired electron and 84% of the atoms' spin on four O, one O atom nearby moves 2.0 Å, into the empty site, and then has 2 O at 1.38 to 1.42 Å. At a charge of +1, with one unpaired electron and 75% of the atoms' spin on two O, one O atom nearby moves 2.0 Å, into the empty site, and then has 2 O at 1.46 Å, while one other O atom moves 1.5 Å, and 5 atoms have between them formed 3 O–O bonds of 1.37 to 1.46 Å.", "Formation energy, not settled: 8.65 eV with the Fermi level in mid-gap (4.07 eV at the valence-band top and 1.15 eV at the conduction-band bottom), under the conditions of growth that favour the defect most, with a chemical potential, counted from the element at 0 K, of −11.16 eV for U, in equilibrium with O₂ gas at 1000 K and 1 bar and solid Tm₂O₃ from the Materials Project. Under the conditions that favour it least, it costs 6.24 eV more.", "At a charge of 0 the defect can capture a hole from the valence-band top, which frees 2.01 eV. Its luminescence isn't settled, since its levels aren't, so these numbers are only for information. The atoms then move, by 12.1 amu^½ Å in mass-weighted distance, and give 1.27 eV to phonons, so the emission peaks at 0.75 eV. Of that relaxation, 0.31 eV is the correction for the cell's size, mostly for the ions' polarisation beyond it. The motion and its forces are only those within the cell. By the forces that set off that motion, the phonons' mean energy is 32 meV, and so the Huang–Rhys factor is 39. That makes the band 0.48 eV wide at half its height in the cold, and 0.64 eV at 300 K. The two states' parabolas cross 0.11 eV up, which is the classical barrier to capture without light. Any error in HSE06's gap passes into these energies. This capture is at the level (+1/0), 2.01 eV above the valence-band top and 1.70 eV below the conduction-band bottom. That isn't among the levels above, since the state at a charge of 0 misses being stable by 0.26 eV where it comes nearest. In that state, one O atom nearby moves 2.1 Å, into the empty site, and then has 2 O at 1.43 to 1.48 Å, while one other O atom moves 1.3 Å, and 4 atoms have between them formed 3 O–O bonds of 1.43 to 1.48 Å.", "At a charge of 0, −1 and −2 at least one starting structure didn't settle, or rearranged the whole cell, and is left out. At a charge of −4 or above, the vacancy's holes can bond the anions around it in many ways. So further starting structures brought those anions together, or moved one towards the empty site. The most promising new structures, if any, were also relaxed in r²SCAN, and count where it finds them clearly lower. A still lower one isn't ruled out. Much of the conduction-band bottom lies on U, whose 5f levels r²SCAN misplaces, so the defect's levels are less sure than usual. That near the valence-band top, and at so high a charge, (+4/+3) may not lie in the gap at all, given the error of the correction for the cell's size. At a charge of −6 the correction for the cell's size is 6.4 eV. It takes the charge as a point, and hasn't been tested here at so high a charge, so what rests on that state is less sure than usual. Not every starting structure settled in the search for a distortion that traps a hole at a charge of −6, so a lower state at a charge of −5 may have been missed.", "These further numbers aren't settled. At a charge of −5 the search for a trapped hole found one that is bound by 2.89 eV, but its level reached the gap's other edge, where this method can't follow it. The distortion that traps the hole costs 0.40 eV, so that its light would peak at 0.43 eV.", "The remaining notes are on the crystal's structure and ground state.", "The ground state's band edges weren't searched for again with spin–orbit coupling, so its gap with that may be too wide."], "on_the_method": {"known_error": "This sort of defect wasn't checked systematically, but donors' levels deeper than 0.1 eV were 0.4 eV from measured ones on average, and anion vacancies' 0.6 eV; formation energies were 0.5 eV off for Schottky and Frenkel pairs, nearly all in halides, and a like calculation of neutral oxygen vacancies was 0.8 eV off."}}, "run_times": {"this_property": ["Our DFT code, r²SCAN single point (19 atoms, 54 k-points): 11 s on 4 vCPUs (AMD EPYC).", "Our DFT code, HSE06 single point with band energies (19 atoms, 54 k-points, bands at 1 k-point): 93 s on 16 vCPUs (AMD EPYC).", "Our DFT code, r²SCAN single point with band energies (19 atoms, 100 k-points, bands at 4 k-points): 16 s on 4 vCPUs (AMD EPYC).", "Our DFT code, r²SCAN DFPT Γ-point phonons, permittivity and Born charges with their ground state (19 atoms, 81 k-points, 200-point k-mesh for the field's response in a reduced basis): 10 min on 16 vCPUs (AMD EPYC).", "pydefect, finite-size charge corrections, 95 runs: 2 to 5 s each on 4 vCPUs, summing to 4.0 min.", "Its runs, timed or not, include those on the perfect crystal, and any on an element, but not those behind its hull of competing phases."]}}